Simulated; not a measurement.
{"formula": "Lu2Mo3O12", "space_group": "P-42_1m", "property": "elastic stiffness", "method": {"name": "r²SCAN, from the stresses under strains of about 1% with the atoms relaxed, at 0 K", "program": "dft", "known_error": "In our tests of r²SCAN on semiconductors and insulators without moments, the bulk modulus was typically 6% from the measured one (167 crystals), and the shear modulus 4%, mostly too high (57)."}, "notes": ["The constants are the independent ones, in Voigt's notation, with x along a and y in the plane of a and b.", "The first three moduli are a polycrystal's, as Hill's means of Reuss's and Voigt's bounds, and they give the sound speeds and the Debye temperature. The hydrostatic bulk modulus is a single crystal's, in the limit of zero pressure. The minimum conductivity is Cahill's estimate of what vibrations alone would carry in the same solid fully disordered, at high temperature, and isn't the crystal's.", "An elastically stable crystal can still have unstable vibrations.", "The remaining notes are on the crystal's structure and ground state.", "In a wide-gap oxide of Ti, V, Nb, Ta, Mo or W, the gap in r²SCAN is typically 0 to 15% below the measured edge of absorption, by our tests."], "values": {"bulk_modulus_GPa": 71.2, "shear_modulus_GPa": 36.6, "young_modulus_GPa": 93.8, "poisson_ratio": 0.28, "elastically_stable": true, "elastic_constants_GPa": {"C11": 122, "C12": 50.4, "C13": 42.9, "C33": 124, "C44": 33.1, "C66": 40.1}, "density_g_per_cm3": 5.0, "hydrostatic_bulk_modulus_GPa": 71.2, "bulk_modulus_bounds_GPa": [71.2, 71.2], "shear_modulus_bounds_GPa": [36.5, 36.8], "universal_anisotropy_index": 0.04, "bulk_over_shear_modulus": 1.95, "young_moduli_along_x_y_z_GPa": [95.5, 95.5, 103], "linear_compressibilities_along_x_y_z_per_TPa": [4.59, 4.59, 4.87], "longitudinal_sound_speed_km_per_s": 4.9, "transverse_sound_speed_km_per_s": 2.71, "mean_sound_speed_km_per_s": 3.02, "debye_temperature_K": 355, "minimum_lattice_thermal_conductivity_W_per_m_K": 0.9}, "structure": {"cell": {"a": 7.267, "c": 10.44}, "sites": [["Lu", "4e", 0.1851, 0.6851, 0.2613], ["Mo", "2a", 0, 0, 0], ["Mo", "4e", 0.2058, 0.7058, 0.6443], ["O", "4e", 0.1932, 0.6932, 0.4768], ["O", "4e", 0.3746, 0.8746, 0.691], ["O", "8f", 0.0082, 0.2244, 0.7046], ["O", "8f", 0.0404, 0.8069, 0.098]], "relaxed_in": "r²SCAN", "starting_structure": "a guess, made by putting other elements into another crystal's structure, and relaxing or resizing it with learned potentials"}, "ground_state": {"method": "r²SCAN", "program": "dft", "energy_above_hull_meV_per_atom": 13, "magnetic_order": "none"}, "notes_on_the_results": {"notes": ["The remaining notes are on the crystal's structure and ground state.", "The crystal lies 13 meV per atom above another structure of this formula, one from the Materials Project in space group Pbcn."]}, "run_times": {"this_property": ["r²SCAN relaxation in a fixed cell for the elastic constants, 5 runs (34 atoms, 36 k-points): from 21 s (3 steps) to 90 s (7 steps) on 16 vCPUs, summing to 3.6 min."]}}